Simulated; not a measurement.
{"formula": "Y2Pt2O7", "space_group": "Fd-3m", "property": "Raman spectrum", "method": {"name": "harmonic modes at Γ, from force constants, Born charges and Raman tensors by perturbation theory in r²SCAN, with Placzek's formula for a powder's areas at 532 nm and 300 K, off resonance", "program": "The DFT code, with our own scripts for the modes, their symmetries and their areas", "known_error": "In our tests on 40 insulators, half of 110 measured Raman lines were met within 1.4%, and nine in ten within 7%; the line of largest area was the one that is measured strongest in 8 of 10 crystals (whose spectra we took from memory), and no efficiency was set against a measured one."}, "notes": ["Strongest means of largest area. Widths aren't calculated, and a narrow line may stand taller.", "Only a few kinds of bond are examined in naming a mode's motion, so it may also stretch others.", "The values leave out spin–orbit coupling.", "The remaining notes are on the crystal's structure and ground state.", "In our tests on compounds of Rh, Ir, Pd, Pt or Au with oxygen or a halogen, the gap in r²SCAN was typically 30 to 50% narrower than HSE06's, which may itself be too wide."], "caution": "Some of these results are doubtful; see the notes after them.", "values": {"lines_allowed_by_symmetry": 6, "strongest_line_cm-1": 521, "strongest_line_percent_of_area": 56, "strongest_line_efficiency_1e-9_per_cm_per_sr": 600, "total_efficiency_1e-9_per_cm_per_sr": 1100, "lines": [{"frequency_cm-1": 346, "symmetry": "T2g", "area_percent_of_strongest": 41, "kinetic_energy_and_motion": "O 100%"}, {"frequency_cm-1": 455, "symmetry": "T2g", "area_percent_of_strongest": 1, "kinetic_energy_and_motion": "O 100%"}, {"frequency_cm-1": 461, "symmetry": "Eg", "area_percent_of_strongest": 20, "kinetic_energy_and_motion": "O 100%"}, {"frequency_cm-1": 521, "symmetry": "A1g", "area_percent_of_strongest": 100, "kinetic_energy_and_motion": "O 100%"}, {"frequency_cm-1": 560, "symmetry": "T2g", "area_percent_of_strongest": "<1", "kinetic_energy_and_motion": "O 100%"}, {"frequency_cm-1": 689, "symmetry": "T2g", "area_percent_of_strongest": 15, "kinetic_energy_and_motion": "O 100%; stretches Pt–O"}], "optical_modes_by_where_symmetry_allows_them": {"Raman": "A1g + Eg + 4T2g", "infrared": "7T1u", "neither Raman nor infrared": "3A2u + 3Eu + 2T1g + 4T2u"}, "mean_electronic_permittivity": 6.37}, "structure": {"origin_choice": 2, "cell": {"a": 10.185}, "sites": [["Y", "16c", 0, 0, 0], ["Pt", "16d", 0.5, 0.5, 0.5], ["O", "8a", 0.125, 0.125, 0.125], ["O", "48f", 0.4102, 0.125, 0.125]], "relaxed_in": "r²SCAN", "starting_structure": "a calculated one from the Materials Project"}, "ground_state": {"method": "r²SCAN", "program": "dft", "energy_above_hull_meV_per_atom": 0, "magnetic_order": "none"}, "notes_on_the_results": {"notes": ["In the vibration at 521 cm⁻¹, with the largest move of an atom taken as 0.1 Å, the first-order changes of length include +0.05 Å for Pt–O (2.02 Å long) and −0.07 to 0.00 Å for Y–O (2.21 to 2.43 Å long, and changing most at 2.43).", "For the three strongest lines, the sites with at least 15% of the kinetic energy are: O2 (100%) in the A1g line at 521 cm⁻¹; O2 (99%) in the T2g line at 346 cm⁻¹; O2 (100%) in the Eg line at 461 cm⁻¹. An element's sites are numbered in the structure's order.", "With a least direct gap of only 2.23 eV in r²SCAN, the Raman strengths are rough, and in our test a gap of 1.2 eV gave ZnO the wrong strongest line. They grow fast as a gap narrows, so any error in the gap shows in them, and a laser of 2.33 eV that is near the real gap, or above it, gives other strengths, by resonance.", "A separate calculation of its harmonic spectrum, by frozen waves, found no imaginary mode at its own wavevectors."]}, "run_times": {"this_property": ["r²SCAN DFPT Γ-point phonons, permittivity and Born charges with their ground state (22 atoms, 4×4×4 k-mesh, further k-points of its own for the field's response): 51 s on 16 vCPUs (AMD EPYC).", "r²SCAN DFPT Raman tensors and χ⁽²⁾ with their ground state (22 atoms, 4×4×4 k-mesh, further k-points of its own for the field's response): 50 s on 16 vCPUs (Intel Xeon).", "Together these used 27 vCPU-minutes."]}}